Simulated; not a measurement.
{"formula": "Ta4InAlC2", "space_group": "P-6m2", "property": "optical response and colour of a metal", "method": {"name": "r²SCAN", "program": "dft", "known_error": "In our tests on 21 metals, its reflectance near 633 nm missed the measured one by 4 percentage points in the median, but by 19 to 28 in copper, TiN and AuAl₂, and in an earlier test by 38 in VN."}, "notes": ["The spectrum is that of independent particles, without local fields or spin–orbit coupling. The free electrons' damping isn't calculated, but taken as 0.1 eV. The transitions between bands are smeared by 0.1 eV, and their lifetimes, which would smooth peaks and dips, are left out.", "A reflectance is a flat surface's at normal incidence, and the colour is that of its mirror reflection in daylight. They and ε are means over polarisations. The film is free-standing and has that mean ε, and the sunlight is AM1.5G. The sphere is far smaller than the wavelength, and a value for a range is a mean over photon energy. The dip is the lowest clear local minimum from 390 to 750 nm, and its place is only rough.", "The lowest plasmon is taken as the first energy at which ε₁ rises through zero with an ε₂ under 2, or under 5 if that zero is sharp. The strongest peak of energy loss can lie far higher. Over 8 eV ε₁ often grazes zero, so the plasmon can be many eV wide, and another zero could have counted. Its energy hasn't been tested against measurement."], "values": {"unscreened_plasma_energy_of_free_electrons_eV": 4.7, "least_unscreened_plasma_energy_over_polarisations_eV": 2.43, "polarisation_of_plasmon_and_onset": "across c", "lowest_plasmon_eV": 19.63, "interband_onset_eV": null, "reflectance_percent": {"450 nm": 44, "550 nm": 41, "633 nm": 47, "650 nm": 49}, "permittivity_at_633_nm": {"ε1": 2.4, "ε2": 13}, "dip_in_reflectance": {"wavelength_nm": 550, "reflectance_percent": 41}, "interband_ε2": {"0.5 eV": 19, "0.75 eV": 23, "1 eV": 25, "1.25 eV": 22, "1.5 eV": 24, "2 eV": 13, "3 eV": 18, "5 eV": 9.6}, "colour_CIELAB": {"L*": 71, "a*": 4, "b*": -2, "C*": 4}, "sunlight_absorbed_by_an_opaque_piece_percent": 47, "daylight_through_a_10_nm_film_percent": 32, "width_of_hyperbolic_range_eV": 0.06, "absorption_of_a_small_sphere_in_water_um2_per_um3": {"400 to 700 nm": 12, "700 to 1350 nm": 5.5}, "mean_interband_ε2_from_800_to_2500_nm": 23}, "structure": {"cell": {"a": 3.108, "c": 14.228}, "sites": [["Ta", "2g", 0, 0, 0.3443], ["Ta", "2h", "1/3", "2/3", 0.1704], ["In", "1a", 0, 0, 0], ["Al", "1d", "1/3", "2/3", 0.5], ["C", "2i", "2/3", "1/3", 0.2568]], "relaxed_in": "r²SCAN", "starting_structure": "a calculated one from the Open Quantum Materials Database"}, "ground_state": {"method": "r²SCAN", "program": "dft", "energy_above_hull_meV_per_atom": 39, "magnetic_order": "none"}, "notes_on_the_results": {"notes": ["The free electrons' plasma energy is 4.70 eV (5.5 across c and 2.4 along c). The plasmon is given for light polarised across c, where the crystal conducts best. That polarisation's ε₁ first rises through zero at 1.27 eV, but with an ε₂ of 22 that is too damped to count as a plasmon. The lowest zero that is sharp, or has little loss, is the plasmon at 19.63 eV.", "Up to 8 eV, the mean ε₂ of the transitions between bands has local peaks of 25 at 1.0 eV, 20 at 3.2 eV and 13 at 5.6 eV. For light polarised across c, the ε₂ of the transitions between bands is already over 1 at 0.3 eV, the lowest energy that is looked at, so no onset is given. A clear window, in which it stays under 1 just above the plasmon, is looked for only where the plasmon lies under 5 eV.", "At 633 nm, by axis, ε is −1.6 + 13i across c and 10 + 14i along c. Depending on the polarisation, it reflects 49% across c and 42% along c, a contrast of 8 points by the unrounded values.", "Between 0.5 and 5 eV, a small sphere of it in water absorbs with its most prominent peak at 4.90 eV, where its cross-section for each volume is 46 μm² per μm³ and ε is −0.55 + 8.1i for the polarisation that absorbs most. The sphere's plasmon needs ε₁ near −3.5 and a small ε₂.", "From 0.55 eV to 0.61 eV the crystal is hyperbolic: ε₁ is negative for one polarisation and positive for another, and in both larger in size than ε₂. The loss matters least at 0.59 eV, where ε is −56 + 35i across c and 22 + 21i along c. Its lower end is set by the positive ε₁, and just beyond it ε is 18 + 18i along c. Its upper end is set by the positive ε₁, and just beyond it ε is 24 + 24i along c."]}, "run_times": {"this_property": ["r²SCAN single point with independent-particle optics (8 atoms, 588 k-points, 96 bands, k·p interpolation between the k-points): 62 s on 4 vCPUs (AMD EPYC)."]}}